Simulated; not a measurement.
{"film": "amorphous In–Ga–Zn oxide (In:Ga:Zn = 4:2:3)", "defect": "an oxygen vacancy", "method": "Plane-wave PAW DFT in VASP 6.6.1, with the potentials In_d, Ga_d_GW, Zn, O and H, at 450 eV, in a periodic amorphous cell of about 72 metal atoms, made self-consistent at the one k-point (¼, ¼, ¼). Each run begins with a rough one in PBEsol, which in a charged cell gives a BRMIX warning, as it starts from neutral atoms. Every run is a single point at a structure that r²SCAN relaxed in our DFT code, in a cell that a learned potential had quenched. A defect's structure is a minimum from a search about one site. It needn't be the lowest there, nor its charge the stable one. The cell has one defect for about 100 O, and a uniform background cancels any charge. Its O are matched to the perfect film's by the least movement, which also names any vacant site, and a distance from the defect is from the nearest of that site and its H. r²SCAN and LAK are meta-GGAs, and HSE06 is a screened hybrid. A quadrupole coupling, as NMR sees it, is C_Q = eQV_zz/h, where V_zz is the largest principal value in size of the electric field gradient at the nucleus, with the atoms at rest and no spin. η is that tensor's asymmetry, from 0 to 1, and near 1 the sign of C_Q means little. Q is 2.85783 for ²H, −25.58 for ¹⁷O, 772 for ¹¹⁵In, 107 for ⁷¹Ga and 122 for ⁶⁷Zn, in mb (Pyykkö, Mol. Phys. 116, 1328, 2018), the last good to 8%. The cores are frozen, so their polarisation is left out. The atoms described are any H, any hydroxyl's O, the nearest metal to any H on metal and, where electrons are trapped, the nearby metal or pair of metals whose spheres gain most s electrons in r²SCAN. Beside an H, those must also match the metals that hold the electrons in our DFT code. If that leaves no O or no metal, the most changed one is added, which is that within 4 Å whose 1s level the defect moves most, up or down. In, Ga and Zn count as bonded to O within 2.65, 2.35 and 2.5 Å, and to H within 2.45, 2.2 and 2.25, and H to O within 1.3.", "film's_making": "The film is modelled by 6 cubic, periodic and stoichiometric cells of 168 atoms, with no surface and no hydrogen of their own. A learned potential cooled each from a melt, at 10 K/ps from 1,900 to 700 K, at no pressure. 2 more of this film's cells were dropped for beginning to crystallise. r²SCAN relaxed the cells to zero pressure, though a cube keeps a shear stress of about 1 GPa, and aged them: it put a vacancy (neutral, and +2) or a proton at each O, or a hydride beside each metal atom, relaxed, undid that and relaxed again, and kept any form that was over 0.04 eV lower with no O–O or metal–metal bond. A wider search can still find lower ones. A sputtered or ALD film isn't made so, and its structure may differ.", "known_errors": "Against PySCF's r²SCAN with all electrons in 11 small molecules, the gradients at In, Ga and Zn were on average 10 to 12% too small with the usual potentials, and 2 to 4% with semicore ones, which free the next s and p shells. With either they were about 4% too small at O, and 3% too large at H. In four cells of amorphous InGaZnO₄, semicore potentials raised In's by 10%, Ga's by 9% and Zn's by 4%. No value here is corrected for that. In five defects' cells with the usual potentials, a cutoff of 600 eV or four k-points moved an element's in r²SCAN by under 1% on average. No larger cell was tried, and no second code has repeated a film.", "lab_check": "Against seven measured couplings of Zn, Ga and O in crystalline oxides and hydroxides, r²SCAN's median miss was 20%, which misses our bar of 15%, LAK's 20% and HSE06's 18%. r²SCAN's were 20 to 26% too small at three Ga, 43% at the one Zn, and up to 17% too large at three O. With semicore potentials, which we tried afterwards, its median miss was 18%. We found none at In or H, or in a film.", "series": "Quadrupole couplings: oxygen vacancies in amorphous In–Ga–Zn oxide (In:Ga:Zn = 4:2:3)", "cell": {"name": "cell 5, site 72", "atoms_with_no_defect": "In32 Ga16 Zn24 O96", "side_Å": 12.91, "film's_density_g/cm³": 6.04}, "charge": "+2", "metals_about_the_vacant_site_in_the_perfect_film": "In4", "atoms_within_4_Å_of_the_defect_or_described_below,_by_their_numbers_in_this_cell,_xyz_in_Å": "the vacant site: 0.00 0.00 0.00; In 12: 0.48 -2.17 0.39; In 11: -2.43 -0.03 0.35; O 120: 0.96 -1.00 2.07; O 127: -1.84 1.22 -1.20; In 26: 2.33 0.29 1.05; O 116: 0.11 -1.98 -1.67; O 72: -1.58 -1.91 0.78; O 115: -1.58 0.84 2.15; O 90: 1.33 2.01 1.65; O 128: 2.54 -1.44 -0.26; O 80: 0.82 1.57 -2.49; Zn 61: -0.31 2.97 1.20; In 4: -0.96 0.88 -3.12; In 18: -0.53 -0.51 3.40; Zn 54: 2.04 -2.02 -2.16; O 82: 3.33 1.58 -0.26; Ga 46: -2.26 3.03 -1.07; Ga 36: -1.25 -2.65 -2.69", "nuclei": [{"nucleus": "¹⁷O of atom 72", "is": "the most changed O within 4 Å", "neighbours_(and_how_many_O_each_metal_has)": "In at 2.11 Å (5 O), In at 2.11 Å (5 O), In at 2.12 Å (5 O)", "from_the_defect_Å": 2.59, "in_the_perfect_film": "In at 2.07 Å (5 O), In at 2.10 Å (6 O), In at 2.17 Å (6 O)", "moved_from_there_Å": 0.22, "in_the_perfect_film_in_r²SCAN": {"C_Q_MHz": 4.44, "η": 0.3}, "C_Q_MHz": {"r²SCAN": 5.6, "LAK": 5.28, "HSE06": 5.82}, "η": {"r²SCAN": 0.37, "LAK": 0.37, "HSE06": 0.37}}, {"nucleus": "¹¹⁵In of atom 12", "is": "the most changed metal within 4 Å", "neighbours": "O at 2.06, 2.10, 2.11, 2.11 and 2.28 Å; nearest metal Zn at 2.99 Å", "from_the_defect_Å": 2.26, "in_the_perfect_film": "O at 2.10, 2.10, 2.17, 2.21, 2.21 and 2.32 Å; nearest metal In at 2.93 Å", "moved_from_there_Å": 0.11, "in_the_perfect_film_in_r²SCAN": {"C_Q_MHz": -143, "η": 0.27}, "C_Q_MHz": {"r²SCAN": 211, "LAK": 206, "HSE06": 219}, "η": {"r²SCAN": 0.17, "LAK": 0.18, "HSE06": 0.18}}], "other_atoms_within_4_Å": {"columns": "the atom (and its neighbours), its distance from the defect in Å, C_Q in MHz in the perfect film in r²SCAN, the same here in r²SCAN, LAK and HSE06, and η here in r²SCAN", "rows": ["In 11 (5 O, was 6 O) 2.45 -168 232 227 242 0.28", "O 120 (In3) 2.49 -3.19 4.22 3.81 4.51 0.85", "O 127 (In2Ga, was In2GaZn) 2.51 -3.09 5.02 4.64 5.28 0.30", "In 26 (5 O, was 6 O) 2.58 171 268 266 282 0.15", "O 116 (InGaZn, was In2GaZn) 2.59 2.49 4.13 3.76 4.36 0.94", "O 115 (In2Ga) 2.80 3.78 3.11 2.94 3.27 0.07", "O 90 (In3Zn) 2.92 -1.45 1.95 1.82 2.01 0.68", "O 128 (In3Zn) 2.93 3.11 2.95 2.82 3.09 0.19", "O 80 (In2Zn) 3.05 -5.43 -4.26 -4.04 -4.49 0.70", "Zn 61 (4 O) 3.22 -32.4 -31.2 -31.6 -32.6 0.71", "In 4 (5 O) 3.38 -224 -355 -351 -378 0.96", "In 18 (5 O) 3.48 -105 93 91 97 0.76", "Zn 54 (4 O) 3.59 -19.5 -17.8 -18.1 -18.4 0.53", "O 82 (In2Zn) 3.70 5.03 4.99 4.56 5.28 0.33", "Ga 46 (4 O) 3.92 -9.0 -13.6 -13.6 -14.4 0.61", "Ga 36 (4 O) 3.97 -15.8 -15.9 -16.1 -16.9 0.62"]}, "run_times": ["r²SCAN ground state, with core levels and field gradients, in VASP, 2 runs (167 to 168 atoms): 657 to 866 s each on 16 vCPUs (AMD EPYC).", "LAK ground state, with core levels and field gradients, in VASP (167 atoms): 850 s on 16 vCPUs (AMD EPYC).", "HSE06 ground state, with core levels and field gradients, in VASP (167 atoms): 3,891 s on 16 vCPUs (AMD EPYC)."]}